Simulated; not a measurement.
{"formula": "Ca2Ag3Ga4Sn", "space_group": "P-4m2", "property": "Mössbauer parameters", "of": {"nucleus": "119Sn"}, "method": {"name": "r²SCAN", "program": "dft", "known_error": "In our tests its isomer shifts missed 27 measured ones by 0.12 mm/s on average, and its splittings were typically a quarter off, and too large for tin(II)."}, "notes": ["The parameters are for atoms at rest. Velocities are for the γ ray of 23.87 keV. The splitting has the sign of eQVzz, for the excited level's tabulated quadrupole moment Q of −132 mb (Stone, IAEA, INDC(NDS)-0833, 2021).", "The isomer shift is against CaSnO₃ or SnO₂, from the density at the nucleus by a straight line that is fitted to the measured shifts of 27 sites. How well it ranks similar crystals hasn't been tested.", "Spin–orbit coupling is left out, which can move the gradients at and beside Sn. In our tests it moved some heavy elements' by next to nothing, and Bi's in Bi₂Se₃ by over half.", "The remaining notes are on the crystal's structure and ground state.", "r²SCAN puts grey tin, the reference for Sn, about 0.1 eV per atom too far below white tin, the metal (against the real difference in Mehl et al., arXiv:2010.07168). So a metal's formation energy can be about 0.1 eV too high for each Sn atom, as our fit to measured intermetallics also finds, with a wide scatter. That changes its energy above the hull only where elemental Sn is a competing phase."], "values": {"sites": {"Sn": {"isomer_shift_mm_per_s": 1.88, "quadrupole_splitting_mm_per_s": 0.44, "Vzz_1e21_V_per_m2": -5.3, "asymmetry": 0, "Vzz_axis": "along c"}}}, "structure": {"cell": {"a": 4.269, "c": 11.615}, "sites": [["Ca", "2g", 0, 0.5, 0.257], ["Ag", "1a", 0, 0, 0], ["Ag", "2g", 0, 0.5, 0.6351], ["Ga", "1c", 0.5, 0.5, 0.5], ["Ga", "1d", 0, 0, 0.5], ["Ga", "2g", 0, 0.5, 0.8517], ["Sn", "1b", 0.5, 0.5, 0]], "relaxed_in": "r²SCAN", "starting_structure": "a calculated one from the Alexandria database"}, "ground_state": {"method": "r²SCAN", "program": "dft", "energy_above_hull_meV_per_atom": 67, "magnetic_order": "none"}, "notes_on_the_results": {"notes": ["By Löwdin's projections, Sn's valence shell holds 1.26 s and 2.79 p electrons, of which the p orbital along the axis of Vzz holds 0.94 electrons, and the two across it 0.93 each on average. These counts move charge from anions to cations, so they compare only between sites with like neighbours, and to about 0.03 electron. In our tests an imbalance of under 0.2 electron followed the gradient poorly. In a few test crystals an s electron was worth about +3.6 mm/s of shift, and a p electron −0.4."]}, "run_times": {"this_property": ["r²SCAN single point with electric field gradients, 2 runs (10 atoms): 18 s (968 k-points) and 28 s (1,960 k-points) on 16 vCPUs (AMD EPYC).", "r²SCAN single point (10 atoms, 384 k-points): 35 s on 4 vCPUs (AMD EPYC).", "Together these used 15 vCPU-minutes."]}}